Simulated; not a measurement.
{"formula": "VOF2", "space_group": "P1", "property": "band gap", "method": {"name": "HSE06, without phonons or spin–orbit coupling", "program": "dft", "known_error": "In our tests on seven magnetic oxides of Ti or V, HSE06's gap was 0.9 to 2.2 eV wider than the measured one."}, "notes": ["HSE06's band edges were sought on its k-mesh, at points where the ground state's bands lie at or near their edges, and where its own levels pointed to a narrower gap. So a place that symmetry doesn't fix is usually taken from those bands, and is only rough.", "Excitations within a partly filled d shell can absorb light far below this gap.", "Coordinates of k are in the reciprocal axes of the conventional cell.", "The remaining notes are on the crystal's structure and ground state.", "r²SCAN+U can choose the wrong magnetic order, or give one to a crystal that really has none.", "A U can give moments to a compound with one d electron that really has none, as it does the metal SrVO₃, and VO₂, whose ions really pair."], "caution": "The crystal's structure or ground state is in some doubt; see the notes after the results.", "values": {"band_gap_eV": 3.06, "gap_type": "direct", "valence_top_at": "near k = (0.13, −0.38, 0.4)", "conduction_bottom_at": "near k = (0.13, −0.38, 0.4)", "least_direct_gap_eV": 3.06, "sizes_of_the_largest_moments_within_atomic_spheres_μB": {"V": 0.79, "O": 0.13}}, "structure": {"cell": {"a": 5.104, "b": 5.108, "c": 13.165, "alpha": 89.69, "beta": 90.08, "gamma": 60.35}, "sites": [["V", "1a", 0, 0, 0], ["V", "1a", 0.0109, 0.9877, 0.4968], ["V", "1a", 0.3495, 0.3177, 0.8323], ["V", "1a", 0.3905, 0.3148, 0.3308], ["V", "1a", 0.6599, 0.6745, 0.6651], ["V", "1a", 0.6929, 0.6449, 0.1662], ["O", "1a", 0.2735, 0.1088, 0.9049], ["O", "1a", 0.4526, 0.5998, 0.7386], ["O", "1a", 0.6053, 0.4337, 0.2363], ["O", "1a", 0.6828, 0.0971, 0.4019], ["O", "1a", 0.7948, 0.9225, 0.0744], ["O", "1a", 0.9398, 0.78, 0.5713], ["F", "1a", 0.0252, 0.6051, 0.2444], ["F", "1a", 0.0438, 0.4088, 0.7301], ["F", "1a", 0.0839, 0.6987, 0.8978], ["F", "1a", 0.0962, 0.2673, 0.4041], ["F", "1a", 0.2866, 0.6814, 0.4054], ["F", "1a", 0.3538, 0.9582, 0.5727], ["F", "1a", 0.3864, 0.7363, 0.0626], ["F", "1a", 0.4192, 0.0178, 0.234], ["F", "1a", 0.6338, 0.0113, 0.742], ["F", "1a", 0.6872, 0.2877, 0.9105], ["F", "1a", 0.7537, 0.3688, 0.5643], ["F", "1a", 0.9773, 0.3338, 0.0768]], "relaxed_in": "r²SCAN+U (U = 1 eV on V)", "starting_structure": "a calculated one from the Materials Project"}, "ground_state": {"method": "r²SCAN+U", "program": "dft", "energy_above_hull_meV_per_atom": 20, "band_gap_eV": 1.57, "magnetic_order": "ferrimagnetic"}, "notes_on_the_results": {"notes": ["Both edges belong to the majority spin.", "The valence bands are as high at the zone-boundary point k = (0, 0.5, 0.5), to within 0.01 eV.", "The conduction bands are as low at a point near k = (0.17, 0.5, 0.17), to within 0.01 eV.", "The remaining notes are on the crystal's structure and ground state.", "The crystal lies 20 meV per atom above another structure of this formula, one from our own calculations in space group Cc."]}, "run_times": {"this_property": ["HSE06 single point with band energies (24 atoms, 24 k-points, bands at 8 k-points, spin-polarised): 2.0 min on 16 vCPUs (Intel Xeon)."]}}